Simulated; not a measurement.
{"formula": "Mg2PtAu", "space_group": "P4/mmm", "property": "Bader charges", "method": {"name": "r²SCAN, with Bader's analysis of the density", "program": "our DFT code", "known_error": "In our tests on over 100 crystals, our DFT code's and VASP's mean charges of an element differed by 0.01 e in the median, and by about 0.3 e at most, in perchlorates, where our DFT code's match a calculation with all the electrons."}, "notes": ["A Bader charge is not an oxidation state: in a salt it's usually smaller, and in an alloy it also counts how the atoms share the space.", "Our own script averages the atoms' charges, and gives any maximum of the density on a bond between two like atoms of a non-metal or metalloid to those atoms.", "Electrons between the atoms, as in an electride, count as an atom's unless the density has a maximum there.", "The values leave out spin–orbit coupling."], "caution": "The crystal's structure or ground state is in some doubt; see the notes after the results.", "values": {"mean_charges_e": {"Mg": 1.62, "Pt": -1.83, "Au": -1.42}, "mean_basin_volumes_Å3": {"Mg": 5.4, "Pt": 27.6, "Au": 27.5}}, "structure": {"cell": {"a": 3.095, "c": 6.876}, "sites": [["Mg", "2g", 0, 0, 0.2371], ["Pt", "1c", 0.5, 0.5, 0], ["Au", "1d", 0.5, 0.5, 0.5]], "relaxed_in": "r²SCAN", "starting_structure": "a calculated one from the Alexandria database"}, "ground_state": {"method": "r²SCAN", "program": "our DFT code", "energy_above_hull_meV_per_atom": 12, "magnetic_order": "none"}, "notes_on_the_results": {"notes": ["The remaining notes are on the crystal's structure and ground state.", "The crystal's relaxation began in space group Pmmm with 4 atoms in the primitive cell, and ended within 0.03 Å of the higher symmetry of space group P4/mmm.", "Learned potentials relaxed some other structures of this formula and put them higher, and DFT didn't calculate them, so one may still be lower."]}, "run_times": {"this_property": ["Our DFT code, r²SCAN single point with Bader charges (4 atoms, 3,136 k-points): 27 s on 4 vCPUs (AMD EPYC)."]}}